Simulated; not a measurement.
{"formula": "Sr6CoRu2O12", "space_group": "C2/m", "property": "dielectric response", "method": {"name": "r²SCAN+U (U = 2.3 eV on Co) finite displacements for the vibrations and the Born charges, by forces and Berry phases, and PBEsol+U (U = 3.32 eV on Co and 3.5 eV on Ru) perturbation theory for the electronic permittivity, at 0 K, in its magnetic order", "program": "dft", "known_error": "In our tests on magnetic insulators, nearly all with a U, PBEsol's electronic permittivity on its own structures was typically 17% above the measured one (17 crystals, whose mean errors ran from 5 to 40%), and in CrN, where it stood in as it does here, both permittivities were about 35% above those of one measured film, but no tested crystal had a moment on a 4d or 5d metal."}, "notes": ["The indices and the reflectance, at normal incidence, hold well below the gap and above the vibrations, and the polarisability is by Clausius and Mossotti's relation. A single permittivity is a mean over directions, and the single index and the reflectance follow from the mean electronic permittivity. The principal indices are listed lowest first, and the birefringence is their spread.", "Tensors have x along a and y in the plane of a and b, and a Born tensor is that of the atom at its site's listed position, with a row for each direction of the field. An element's sites are numbered in the structure's order.", "The listed frequencies are harmonic, at Γ and transverse, with each degenerate set given once. Stability away from Γ wasn't calculated.", "The remaining notes are on the crystal's structure and ground state.", "r²SCAN+U can choose the wrong magnetic order, or give one to a crystal that really has none."], "caution": "Some of these results are doubtful; see the notes after them.", "structure": {"cell": {"a": 16.597, "b": 5.543, "c": 6.872, "beta": 113.74}, "sites": [["Sr", "4i", 0.1128, 0, 0.7102], ["Sr", "4i", 0.208, 0, 0.2898], ["Sr", "4i", 0.4515, 0, 0.7124], ["Co", "2a", 0, 0, 0], ["Ru", "4i", 0.3337, 0, 0.0008], ["O", "4e", 0.25, 0.25, 0], ["O", "4i", 0.0559, 0, 0.3296], ["O", "4i", 0.2806, 0, 0.6825], ["O", "4i", 0.3858, 0, 0.3172], ["O", "8j", 0.0865, 0.2584, -0.0001]], "relaxed_in": "r²SCAN+U (U = 2.3 eV on Co)", "starting_structure": "a guess, made by putting other elements into another crystal's structure, and relaxing or resizing it with learned potentials"}, "values": {"static_permittivity": 20.9, "electronic_permittivity": 6.88, "ionic_permittivity": 14.0, "refractive_index": 2.62, "principal_refractive_indices": [2.362, 2.726, 2.764], "birefringence": 0.402, "reflectance_below_the_gap": 0.201, "electronic_polarisability_Å3_per_formula_unit": 45.8, "static_permittivity_tensor": [[21.9, 0, -0.1], [0, 26.8, 0], [-0.1, 0, 14.1]], "electronic_permittivity_tensor": [[7.43, 0, 0.01], [0, 7.64, 0], [0.01, 0, 5.58]], "born_charges_e": [{"site": "Sr1", "mean": 2.43, "tensor": [[2.17, 0, 0.3], [0, 2.49, 0], [0.14, 0, 2.63]]}, {"site": "Sr2", "mean": 2.55, "tensor": [[2.21, 0, -0.37], [0, 2.61, 0], [-0.14, 0, 2.83]]}, {"site": "Sr3", "mean": 2.59, "tensor": [[2.94, 0, 0.05], [0, 2.01, 0], [0.01, 0, 2.81]]}, {"site": "Co", "mean": 1.9, "tensor": [[1.53, 0, 0.05], [0, 1.88, 0], [0.01, 0, 2.28]]}, {"site": "Ru", "mean": 6.35, "tensor": [[6.81, 0, -0.05], [0, 7.31, 0], [-0.01, 0, 4.91]]}, {"site": "O1", "mean": -2.86, "tensor": [[-3.59, 2.25, 0.02], [2.34, -3.88, 0.01], [-0.01, 0.03, -1.12]]}, {"site": "O2", "mean": -2.54, "tensor": [[-2.35, 0, -0.06], [0, -2.31, 0], [0, 0, -2.97]]}, {"site": "O3", "mean": -2.43, "tensor": [[-1.7, 0, 0.16], [0, -1.77, 0], [0.04, 0, -3.83]]}, {"site": "O4", "mean": -2.43, "tensor": [[-1.69, 0, -0.09], [0, -1.79, 0], [-0.03, 0, -3.8]]}, {"site": "O5", "mean": -2.3, "tensor": [[-2.79, -1.05, 0], [-1.34, -2.81, 0.03], [0, 0.02, -1.3]]}], "infrared_active_frequencies_cm-1": [78, 92, 107, 121, 135, 139, 144, 149, 153, 156, 171, 197, 216, 221, 243, 243, 256, 303, 310, 325, 367, 370, 373, 385, 392, 409, 460, 492, 519, 632, 658, 693, 773], "permittivity_that_each_adds": [0.0, 1.71, 0.2, 0.27, 1.17, 2.06, 0.27, 0.02, 0.27, 1.0, 0.35, 0.67, 0.46, 0.04, 0.05, 0.6, 0.69, 0.07, 0.25, 0.0, 0.25, 0.39, 0.3, 0.22, 0.78, 0.2, 0.16, 0.44, 0.06, 0.59, 0.48, 0.02, 0.01], "other_optical_frequencies_cm-1": [81, 100, 109, 110, 114, 114, 147, 157, 170, 184, 200, 201, 223, 237, 242, 256, 263, 331, 355, 361, 394, 423, 445, 517, 563, 623, 746], "highest_polar_longitudinal_frequency_cm-1": 778}, "ground_state": {"method": "r²SCAN+U", "program": "dft", "energy_above_hull_meV_per_atom": 0, "magnetic_order": "antiferromagnetic"}, "notes_on_the_results": {"notes": ["Perturbation theory here doesn't take r²SCAN with spin, so the electronic permittivity is PBEsol+U's, on the same structure. HSE06 gave no electronic permittivity. In HSE06 the crystal doesn't keep its magnetic order. So PBEsol stood in for HSE06, with a U of 3.32 eV on Co and 3.5 eV on Ru. In our tests PBEsol+U's value was 8 to 34% above HSE06's in seven magnets, and 81% in one with a narrow gap, so it doesn't compare well with another crystal's in HSE06.", "Of the 14.0 that the ions add to the mean permittivity, 2.06 comes from the vibration at 139 cm⁻¹ (kinetic energy 59% Sr, 20% O and 16% Ru), 1.71 from that at 92 cm⁻¹ (69% Sr and 25% O) and 1.17 from that at 135 cm⁻¹ (47% O and 45% Sr). The polar vibrations' mean frequency, weighted by what each adds and taken over inverse squares, is 159 cm⁻¹.", "The lowest optical vibration's kinetic energy is 54% Sr and 35% O, and the highest one's 100% O.", "With so narrow a gap the electronic permittivity can be far off.", "The structure's symmetry forbids piezoelectricity.", "For comparison, the crystal was relaxed again and calculated wholly in PBEsol, with a U of 3.32 eV on Co and 3.5 eV on Ru. Its volume there is 1.9% smaller. Its gap on the k-mesh is then 0.86 eV. That gives a mean electronic permittivity of 7.20 and a static one of 22.7, with the lowest vibration at 68 cm⁻¹. That relaxation, and any run in PBEsol with phonons or Berry phases, count in this record's times, but not in its values.", "The remaining notes are on the crystal's structure and ground state.", "The crystal has moments on Ru, which has no U, and in our tests on such compounds the gap in r²SCAN+U was typically a third of HSE06's.", "The ground state leaves out spin–orbit coupling, which is strong on Ru, and can change or remove the moments, and with them the order and any gap."]}, "run_times": {"this_property": ["r²SCAN+U finite-difference Γ-point phonons with their ground state (42 atoms, 36 k-points, spin-polarised): 3.0 h on 16 vCPUs (AMD EPYC).", "r²SCAN+U single point with Berry-phase polarisation, 16 runs (42 atoms, 7×7×7 k-mesh, spin-polarised): 2.0 to 7.4 min each on 16 vCPUs (AMD EPYC), summing to 95 min.", "r²SCAN+U single point with Berry-phase polarisation, 24 runs (42 atoms, 7×7×7 k-mesh, spin-polarised): 6.3 to 13 min each on 32 vCPUs (AMD EPYC), summing to 3.4 h.", "HSE06 single point, with its SCF unconverged (42 atoms, 24 k-points, spin-polarised): 10 min on 16 vCPUs (AMD EPYC).", "HSE06 single point (42 atoms, 24 k-points, spin-polarised): 4.6 h on 16 vCPUs (AMD EPYC).", "PBEsol+U single point, 5 runs (42 atoms, spin-polarised): from 14 s (24 k-points) to 50 s (120 k-points) on 16 vCPUs (AMD EPYC), summing to 2.6 min.", "PBEsol+U search for the lowest filling of the orbitals (42 atoms, 9 k-points, spin-polarised, light settings): 18 min on 4 vCPUs (AMD EPYC).", "PBEsol+U single point with band energies, 4 runs (42 atoms, 80 k-points, spin-polarised): from 47 s (bands at 34 k-points) to 89 s (bands at 90 k-points) on 16 vCPUs (AMD EPYC), summing to 4.8 min.", "PBEsol+U DFPT permittivity and Born charges with their ground state (42 atoms, 36 k-points, further k-points of its own for the field's response, spin-polarised): 6.5 min on 16 vCPUs (AMD EPYC).", "PBEsol+U relaxation (42 atoms, 36 k-points, spin-polarised, 6 steps): 52 s on 16 vCPUs (AMD EPYC).", "PBEsol+U DFPT Γ-point phonons, permittivity and Born charges with their ground state (42 atoms, 36 k-points, further k-points of its own for the field's response, spin-polarised): 26 min on 16 vCPUs (AMD EPYC).", "Together these used 271 vCPU-hours."]}}